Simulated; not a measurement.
{"formula": "Sc2Ru3Si4", "space_group": "C2/c", "property": "relaxed structure and formation energy", "method": {"name": "r²SCAN", "program": "dft", "known_error": "On alloys and other crystals with few anions or none in our tests, it missed measured formation enthalpies by 0.05 eV per atom and volumes by 1.5% on average. Its competing phases and elements may have used one too. Put on one zero, their energies agreed within 0.13 meV per atom in nine of ten, but about one magnetic run in fifty ended in another state."}, "notes": ["A learned potential took the relaxation's first steps, and DFT finished it. No distortion of lower symmetry was looked for, except any that an order of spins or orbitals brings, so the crystal may be unstable against one.", "The hull is built from a list of measured and predicted phases of these elements, in the same method. Most of those were relaxed by a learned potential and then loosely by DFT, which in a few left the potential's cell as it was.", "In our tests the cohesive energies of 22 transition metals missed by 0.4 eV per atom on average, and a compound carries its elements' errors in proportion.", "The states at the Fermi level are averaged over about 0.1 eV.", "A label such as Sc1 counts that element's sites, in the structure's order.", "The formation energy is relative to hcp Sc (ferromagnetic in r²SCAN, unlike the real metal; the moments lower it by about 40 meV per atom), hcp Ru and diamond Si.", "Our list of phases has no other structure of this formula, so none was compared."], "structure": {"cell": {"a": 19.034, "b": 5.279, "c": 13.334, "beta": 127.79}, "sites": [["Sc", "8f", 0.0728, 0.1321, 0.1447], ["Sc", "8f", 0.1647, 0.3729, 0.8612], ["Ru", "8f", 0.0189, 0.3786, 0.9137], ["Ru", "8f", 0.1223, 0.1263, 0.4319], ["Ru", "8f", 0.2393, 0.0918, 0.7172], ["Si", "4e", 0, 0.3704, 0.25], ["Si", "4e", 0, 0.8808, 0.25], ["Si", "8f", 0.1143, 0.3625, 0.6075], ["Si", "8f", 0.1723, 0.2487, 0.0676], ["Si", "8f", 0.2366, 0.1237, 0.3999]], "relaxed_in": "r²SCAN", "before_relaxation": {"source": "a measured one from the Crystallography Open Database", "space_group": "C2/c", "cell": {"a": 19.066, "b": 5.278, "c": 13.346, "beta": 127.77}, "sites": [["Sc", "8f", 0.0724, 0.132, 0.1444], ["Sc", "8f", 0.1642, 0.3737, 0.8605], ["Ru", "8f", 0.0191, 0.3785, 0.9139], ["Ru", "8f", 0.1219, 0.1269, 0.4318], ["Ru", "8f", 0.2391, 0.0932, 0.7172], ["Si", "4e", 0, 0.3709, 0.25], ["Si", "4e", 0, 0.8805, 0.25], ["Si", "8f", 0.1138, 0.3611, 0.6075], ["Si", "8f", 0.1724, 0.2479, 0.0675], ["Si", "8f", 0.2357, 0.1226, 0.3989]]}}, "values": {"formation_energy_eV_per_atom": -0.931, "energy_above_hull_meV_per_atom": 0, "cohesive_energy_eV_per_atom": 6.0, "band_gap_eV": 0.0, "states_at_fermi_level_per_eV_per_atom": 0.43, "unenhanced_sommerfeld_coefficient_mJ_per_K2_per_mol_of_atoms": 1.0, "density_g_per_cm3": 6.34, "volume_Å3_per_atom": 14.71, "magnetic_order": "none", "dimensions_of_bonding": 3, "is_polar": false, "nearest_neighbours_Å": {"Ru–Si": 2.36, "Sc–Si": 2.71}, "neighbours": {"Sc1": "7 Si (6 at 2.72 to 2.91 and 1 at 3.29 Å), 7 Ru at 2.89 to 3.34 Å and 3 Sc (1 at 3.38, 1 at 3.47 and 1 at 3.51 Å)", "Sc2": "8 Si at 2.71 to 2.90 Å, 7 Ru at 2.85 to 3.48 Å and 3 Sc (1 at 3.35, 1 at 3.47 and 1 at 3.51 Å)", "Ru1": "5 Si at 2.37 to 2.47 Å, 5 Sc at 2.89 to 3.25 Å and 3 Ru (1 at 3.08, 1 at 3.19 and 1 at 3.23 Å)", "Ru2": "6 Si at 2.45 to 2.74 Å, 3 Ru (1 at 3.01, 1 at 3.19 and 1 at 3.23 Å) and 4 Sc at 3.07 to 3.34 Å", "Ru3": "6 Si at 2.36 to 2.72 Å, 3 Ru (2 at 2.73 and 1 at 3.01 Å) and 4 Sc at 2.85 to 3.35 Å", "Si1 and Si2": "4 Ru at 2.38 to 2.46 Å, 2 Si at 2.58 to 2.69 Å and 4 Sc at 2.80 to 2.86 Å", "Si3": "5 Ru at 2.36 to 2.74 Å, 1 Si at 2.54 Å and 4 Sc (3 at 2.86 to 2.91 and 1 at 3.29 Å) [1 more Si at 2.90 Å]", "Si4": "4 Ru (1 at 2.39, 2 at 2.42 and 1 at 2.45 Å), 2 Si at 2.49 and 2.54 Å and 3 Sc (1 at 2.71, 1 at 2.72 and 1 at 2.75 Å)", "Si5": "4 Ru at 2.40 to 2.72 Å, 2 Si at 2.49 and 2.74 Å and 4 Sc (2 at 2.85, 1 at 2.88 and 1 at 2.89 Å)"}, "lowest_mixture_of_other_formulas": [{"formula": "ScRuSi", "space_group": "P-62m", "share_of_atoms": 0.5, "formation_energy_eV_per_atom": -0.969, "structure_is_from": "the Materials Project"}, {"formula": "Ru2Si3", "space_group": "Pbcn", "share_of_atoms": 0.37, "formation_energy_eV_per_atom": -0.623, "structure_is_from": "the Materials Project"}, {"formula": "Sc3RuSi3", "space_group": "Pnma", "share_of_atoms": 0.13, "formation_energy_eV_per_atom": -0.921, "structure_is_from": "the Materials Project"}], "energy_above_that_mixture_meV_per_atom": -96}, "measured": ["Measured at an unlisted temperature: a = 19.066 Å, b = 5.278 Å, c = 13.346 Å and β = 127.77° (Ibuka et al., Zeitschrift für Kristallographie - New Crystal Structures, 2019; COD 8105977). The relaxed volume is 0.3% smaller. In the measured cell, the relaxed fractional coordinates put every atom within 0.02 Å of its measured place.", "Measured: volume 14.74 Å³/atom (293 K, diffraction)."], "notes_on_the_results": {"notes": ["The relaxed crystal is itself among the listed phases, and the Materials Project or the COD lists a sample in its space group.", "No lower state came from starting with parallel or opposed spins."]}, "run_times": {"relaxation_and_ground_state": ["The learned potential PET-MAD, first guess at the structure, which DFT may not use (36 atoms): 12 s on 4 vCPUs (Intel Xeon).", "r²SCAN single point, 12 runs: from 17 s (36 atoms, 81 k-points, light settings) to 1.8 min (72 atoms, 48 k-points, spin-polarised, light settings) on 16 vCPUs (AMD EPYC), summing to 10 min.", "r²SCAN relaxation (36 atoms, 81 k-points, 7 steps): 48 s on 16 vCPUs (AMD EPYC).", "r²SCAN single point with band energies (36 atoms, 96 k-points, bands at 147 k-points): 71 s on 16 vCPUs (AMD EPYC).", "Together these used 3.3 vCPU-hours."]}}